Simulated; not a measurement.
{"formula": "C14H17ClN2O3", "space_group": "P-1", "property": "refractive index and optical absorption", "method": {"name": "r²SCAN+rVV10 by independent particles, moved to HSE06's gap, without excitons, local fields, phonons or spin–orbit coupling", "program": "dft", "known_error": "In our tests on three crystals of molecules or rare-gas atoms the refractive index was 6 to 9% too high, partly because their relaxed cells are denser than the measured ones."}, "notes": ["Local fields, which are strong in a molecule or a molecular ion, would lower the index most along its bonds, and can halve the birefringence, though they hardly changed a carbonate's.", "The onsets rest on HSE06's gap, which is too narrow in such crystals, and leave out excitons, which lower a real edge and so take back much of that error, or reverse it. In our two tests, that gap lay 0.3 and 0.4 eV above the measured edge of absorption.", "Coordinates of k are in the reciprocal axes of the conventional cell.", "The remaining notes are on the crystal's structure and ground state.", "In a crystal of molecules, the gap in r²SCAN+rVV10 was typically 35 to 45% narrower than by G₀W₀ in our tests."], "values": {"refractive_index_at_long_wavelengths": 1.81, "electronic_permittivity": 3.32, "refractive_index_at_589_nm": 1.92, "refractive_index_at_589_nm_by_polarisation": {"at 12° from a": 1.55, "nearly perpendicular to the ac plane": 1.86, "along c": 2.35}, "birefringence_at_long_wavelengths": 0.55, "birefringence_at_589_nm": 0.796, "abbe_number": 6.2, "onset_of_direct_absorption_at_1_per_μm_eV": 2.85, "onset_above_band_gap_eV": 0.06, "onset_of_direct_absorption_at_10_per_μm_eV": 2.99, "direct_absorption_at_589_nm_per_μm": 0, "efficiency_of_an_ideal_solar_cell_0.5_μm_thick_by_direct_absorption_percent": 6.4}, "structure": {"cell": {"a": 6.706, "b": 9.093, "c": 11.652, "alpha": 94.34, "beta": 100.9, "gamma": 102.92}, "sites": [["C", "2i", 0.0255, 0.4757, 0.1965], ["C", "2i", 0.073, 0.6113, 0.131], ["C", "2i", 0.1565, 0.7668, 0.5242], ["C", "2i", 0.1897, 0.8765, 0.1727], ["C", "2i", 0.2063, 0.9028, 0.7241], ["C", "2i", 0.2134, 0.9119, 0.6061], ["C", "2i", 0.2589, 0.0096, 0.2636], ["C", "2i", 0.2578, 0.0307, 0.8068], ["C", "2i", 0.2771, 0.0587, 0.5734], ["C", "2i", 0.3294, 0.1632, 0.235], ["C", "2i", 0.3371, 0.1848, 0.1082], ["C", "2i", 0.3195, 0.1738, 0.7724], ["C", "2i", 0.3307, 0.1906, 0.656], ["C", "2i", 0.4001, 0.3465, 0.6211], ["H", "2i", 0.0355, 0.6266, 0.8672], ["H", "2i", 0.0663, 0.376, 0.9297], ["H", "2i", 0.0318, 0.7654, 0.4488], ["H", "2i", 0.0938, 0.5143, 0.7532], ["H", "2i", 0.1107, 0.6709, 0.5725], ["H", "2i", 0.1658, 0.4627, 0.2555], ["H", "2i", 0.1939, 0.6053, 0.0809], ["H", "2i", 0.1588, 0.791, 0.7511], ["H", "2i", 0.179, 0.1559, 0.0536], ["H", "2i", 0.2465, 0.0167, 0.897], ["H", "2i", 0.2873, 0.7512, 0.4857], ["H", "2i", 0.2888, 0.3701, 0.5473], ["H", "2i", 0.3411, 0.1944, 0.4386], ["H", "2i", 0.3604, 0.2747, 0.8363], ["H", "2i", 0.4264, 0.1123, 0.0737], ["H", "2i", 0.4205, 0.4336, 0.6946], ["H", "2i", 0.4493, 0.6376, 0.4055], ["O", "2i", 0.1483, 0.7448, 0.2174], ["O", "2i", 0.168, 0.8841, 0.0669], ["O", "2i", 0.382, 0.2736, 0.3123], ["N", "2i", 0.2467, 0.9779, 0.3717], ["N", "2i", 0.2934, 0.0852, 0.4584], ["Cl", "2i", 0.4573, 0.376, 0.0924]], "relaxed_in": "r²SCAN+rVV10", "starting_structure": "a measured one from the Crystallography Open Database"}, "ground_state": {"method": "r²SCAN+rVV10", "program": "dft", "energy_above_hull_meV_per_atom": 240, "magnetic_order": "none"}, "notes_on_the_results": {"notes": ["Every transition is moved up by 0.68 eV, which makes the least direct gap 2.80 eV, as in HSE06. That is also its band gap, to within 0.02 eV.", "The transition across r²SCAN+rVV10's least direct gap, at the zone-boundary point k = (−0.5, 0.5, 0.5), is forbidden or nearly so: its Kane energy 2|p|²/m is under 0.01 eV. The first transition at that point whose mean Kane energy is 1 eV or more lies 0.22 eV higher.", "Some polarisation reaches 1 per μm at 2.82 eV, and each has done so by 3.64 eV. But they don't all reach it at once until 4.87 eV.", "Up to 10 eV, the mean ε₂, smoothed by 0.1 eV, has 5 peaks, of which the lowest in energy and the most prominent are 4.6 at 3.3 eV, 2.1 at 5.1 eV, 2.3 at 6.4 eV and 1.5 at 7.2 eV.", "The mean indices, the absorption, its onsets and the efficiency are from n and k averaged over the three principal polarisations, whose permittivities are the eigenvalues of the complex tensor. The electronic permittivity is the mean of those eigenvalues in the static limit, and so needn't be the mean index squared.", "Sunlight (AM1.5G) offers 3.2 mA/cm² above the band gap of 2.79 eV, of which a film 500 nm thick on a mirror, with no reflection at its front, absorbs 2.8. With only the radiative loss of a perfect absorber with that gap, a film's efficiency would be 6.4%.", "The remaining notes are on the crystal's structure and ground state.", "Its volume ends 8% smaller than in the measured structure from which it began. The calculation leaves out thermal and zero-point expansion."]}, "run_times": {"this_property": ["HSE06 single point with band energies (74 atoms, 18 k-points, bands at 7 k-points): 64 s on 32 vCPUs (Intel Xeon).", "r²SCAN+rVV10 single point with independent-particle optics (74 atoms, 24 k-points, 12-point k-mesh for the optics, 278 bands, k·p interpolation between the k-points): 31 s on 16 vCPUs (AMD EPYC).", "r²SCAN+rVV10 single point with independent-particle optics (74 atoms, 24 k-points, 1 k-point for the optics, 94 empty bands): 30 s on 16 vCPUs (AMD EPYC).", "Together these used 50 vCPU-minutes."]}}